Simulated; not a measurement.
{"formula": "La2CrRh3As4", "space_group": "P-4m2", "property": "Bader charges", "method": {"name": "r²SCAN, with Bader's analysis of the density", "program": "our DFT code", "known_error": "In our tests on over 100 crystals, our DFT code's and VASP's mean charges of an element differed by 0.01 e in the median, and by about 0.3 e at most, in perchlorates, where our DFT code's match a calculation with all the electrons."}, "notes": ["Sites are numbered by element in the order of the structure's list, and are given only where an element's atoms differ by 0.05 e or more.", "A Bader charge is not an oxidation state: in a salt it's usually smaller, and in an alloy it also counts how the atoms share the space.", "Our own script averages the atoms' charges, and gives any maximum of the density on a bond between two like atoms of a non-metal or metalloid to those atoms.", "Electrons between the atoms, as in an electride, count as an atom's unless the density has a maximum there.", "The remaining notes are on the crystal's structure and ground state.", "r²SCAN puts the magnetic metals Cr, Fe and Co too low in energy beside many of their compounds, so one that has been made can seem unstable, most of all where that element is among its competing phases.", "r²SCAN can give a metal moments that are too large, or that the real one lacks, and can choose the wrong order."], "caution": "The crystal's structure or ground state is in some doubt; see the notes after the results.", "structure": {"cell": {"a": 4.328, "c": 10.1}, "sites": [["La", "2g", 0, 0.5, 0.2599], ["Cr", "1a", 0, 0, 0], ["Rh", "1b", 0.5, 0.5, 0], ["Rh", "2g", 0, 0.5, 0.6138], ["As", "1c", 0.5, 0.5, 0.5], ["As", "1d", 0, 0, 0.5], ["As", "2g", 0, 0.5, 0.8612]], "relaxed_in": "r²SCAN", "starting_structure": "a calculated one from the Alexandria database"}, "values": {"mean_charges_e": {"La": 1.58, "Cr": 0.76, "Rh": -0.58, "As": -0.55}, "charges_of_unlike_sites_e": {"As1": -0.23, "As2": -0.23, "As3": -0.86}, "mean_basin_volumes_Å3": {"La": 21.1, "Cr": 13.4, "Rh": 18.9, "As": 19.3}}, "ground_state": {"method": "r²SCAN", "program": "our DFT code", "energy_above_hull_meV_per_atom": 24, "magnetic_order": "ferromagnetic", "kind_of_order_is_decided_in_this_method": false}, "notes_on_the_results": {"notes": ["The remaining notes are on the crystal's structure and ground state.", "The magnetic order is undecided, since the lowest states are too close to rank with confidence."]}, "run_times": {"this_property": ["Our DFT code, r²SCAN single point with Bader charges (10 atoms, 512 k-points, spin-polarised): 48 s on 16 vCPUs (AMD EPYC)."]}}